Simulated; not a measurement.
{"formula": "Cs2Hg3Ge2S8", "space_group": "P-1", "property": "Seebeck coefficient against doping and temperature", "of": {"carriers": "holes"}, "method": {"name": "Boltzmann equation at a constant relaxation time, on HSE06's bands with spin–orbit coupling, as our own script fitted them to its levels and r²SCAN's", "program": "The DFT code and BoltzTraP2 26.3.1", "known_error": "In our only tests with gaps over 1 eV in r²SCAN, on three oxides and TiCoSb, whose gaps reach 2.2 eV, it fell short of all 14 measured coefficients, typically by a third. Our checks add no k-points between the lines that a note describes, so a value can occasionally be off by several times what they show, above all where many bands cross near an edge, as in a supercell."}, "notes": ["Each mass is that of one parabolic band with as many holes and the same conductivity or Seebeck coefficient.", "The values without an axis are for grains of all orientations side by side. In so low a symmetry the axes are the conductivity's principal ones, which are found anew at each doping and temperature.", "While one sign of carrier conducts, the coefficient depends on how the relaxation time changes with energy, and not on its length. The second set of values has scattering in proportion to the density of states, which in doped crystals missed measurements by more, nearly always falling short, and sometimes had the wrong sign.", "The highest power factor is sought among the dopings of 10¹⁷ to 10²¹ per cm³ that give the coefficient the carriers' own sign, and leave the Fermi level within 0.5 eV of the gap.", "Doping only moves the Fermi level in the static crystal's bands, which is crude at 10²¹ per cm³. Phonon drag and polarons are left out, and whether the crystal can be so doped or so heated isn't calculated.", "The remaining notes are on the crystal's structure and ground state.", "The gap in r²SCAN+rVV10 is typically 20 to 30% too narrow, by our tests."], "structure": {"cell": {"a": 6.601, "b": 7.812, "c": 9.03, "alpha": 107.9, "beta": 91.8, "gamma": 108.33}, "sites": [["Cs", "2i", 0.3938, 0.5414, 0.7546], ["Hg", "1a", 0, 0, 0], ["Hg", "2i", 0.1929, 0.9265, 0.6171], ["Ge", "2i", 0.2335, 0.8355, 0.2357], ["S", "2i", -0.0007, 0.7037, 0.0122], ["S", "2i", 0.1663, 0.647, 0.3815], ["S", "2i", 0.2159, 0.1187, 0.3722], ["S", "2i", 0.4487, 0.1372, 0.8488]], "relaxed_in": "r²SCAN+rVV10", "starting_structure": "a calculated one from the Materials Cloud three-dimensional crystals database, as copied in the data set Massive Atomic Diversity"}, "values": {"net_doping_per_cm3": [1e+18, 1e+19, 1e+20, 1e+21], "seebeck_coefficient_microvolt_per_K": {"300 K": [636, 440, 254, 102], "600 K": [733, 534, 338, 148], "900 K": [770, 571, 373, 176]}, "seebeck_coefficient_with_scattering_by_density_of_states_microvolt_per_K": {"300 K": [533, 336, 152, 51], "600 K": [657, 459, 266, 103], "900 K": [718, 520, 323, 138]}, "seebeck_coefficient_by_axis_microvolt_per_K": {"best conducting": {"300 K": [630, 433, 246, 91], "600 K": [723, 524, 328, 138], "900 K": [760, 561, 363, 166]}, "second": {"300 K": [654, 459, 292, 142], "600 K": [772, 573, 375, 174], "900 K": [794, 595, 397, 195]}, "third": {"300 K": [655, 456, 251, 88], "600 K": [720, 522, 326, 145], "900 K": [774, 575, 378, 189]}}, "conductivity_over_relaxation_time_1e18_per_ohm_m_s": {"300 K": [0.016, 0.16, 1.5, 12], "600 K": [0.011, 0.11, 1.1, 9.3], "900 K": [0.0084, 0.084, 0.83, 7.3]}, "conductivity_over_relaxation_time_by_axis_1e18_per_ohm_m_s": {"best conducting": {"300 K": [0.036, 0.35, 3.3, 24], "600 K": [0.023, 0.23, 2.2, 18], "900 K": [0.016, 0.16, 1.6, 14]}, "second": {"300 K": [0.0073, 0.072, 0.7, 7.7], "600 K": [0.007, 0.07, 0.7, 7.0], "900 K": [0.0061, 0.061, 0.61, 5.8]}, "third": {"300 K": [0.0057, 0.057, 0.54, 3.4], "600 K": [0.0036, 0.036, 0.35, 2.7], "900 K": [0.0027, 0.026, 0.26, 2.3]}}, "fermi_level_below_the_valence_band_top_eV": {"300 K": [-0.12, -0.06, 0.0, 0.09], "600 K": [-0.32, -0.2, -0.08, 0.06], "900 K": [-0.53, -0.36, -0.18, 0.02]}, "conductivity_mass_in_electron_masses": {"300 K": [1.7, 1.8, 1.8, 2.4], "600 K": [2.5, 2.5, 2.6, 3.0], "900 K": [3.4, 3.4, 3.4, 3.8]}, "seebeck_mass_in_electron_masses": {"300 K": [3.0, 3.1, 3.2, 3.7], "600 K": [3.2, 3.2, 3.2, 3.0], "900 K": [2.8, 2.8, 2.8, 2.6]}, "highest_power_factor_over_relaxation_time_1e10_W_per_m_K2_s": {"300 K": 14, "600 K": 21, "900 K": 23}, "doping_at_that_power_factor_per_cm3": {"300 K": 5e+20, "600 K": 7e+20, "900 K": 8e+20}, "seebeck_coefficient_at_that_power_factor_microvolt_per_K": {"300 K": 147, "600 K": 182, "900 K": 192}, "gap_of_these_bands_eV": 2.98}, "ground_state": {"method": "r²SCAN+rVV10", "program": "dft", "energy_above_hull_meV_per_atom": 0, "magnetic_order": "none"}, "notes_on_the_results": {"notes": ["The bands are r²SCAN's, corrected by a fit to HSE06's own levels at 37 k-points. Near the edges the fit misses a point that is left out of it by about 6 meV, on average.", "The bands have a gap of 2.98 eV, against a gap of 2.32 eV in r²SCAN with spin–orbit coupling.", "Within 0.3 eV of their top, the valence bands have maxima at Γ (one valley) and at the zone-boundary point k = (0.5, 0, −0.5) (one valley, 0.07 eV lower). Here k is in the reciprocal axes of the conventional cell. Valleys with a barrier of under 15 meV between them count as one. Where two bands cross, the interpolation can make the crossing look like a valley.", "The sums count the calculated bands' states within 1.2 eV of the band edges, with BoltzTraP2's limit on the Fermi function's argument (fd._FD_XMAX) set to 60. For the second set, our script finds the mean squared velocity at each energy in bins of 0.005 meV, on up to eight randomly shifted k-meshes.", "BoltzTraP2 interpolated the bands from 1,563 k-points that symmetry leaves distinct, and misses further points near the edges by about 1 meV. The crystal's lattice planes lie up to 8.5 Å apart, so each k-point near a band edge was put on a line of 16 across the zone, at right angles to those planes. As a check, the sums were repeated with lines of half as many, and with a Fourier series that is smoother from one line to the next, each time with other random shifts. That changes the given tables of Seebeck coefficients and conductivities by 1% or less, with a coefficient's size taken as at least 86 μV/K and at most 500."]}, "run_times": {"this_property": ["r²SCAN single point (15 atoms, 24 k-points): 10 s on 4 vCPUs (AMD EPYC).", "r²SCAN single point (15 atoms, 100 k-points): 13 s on 16 vCPUs (AMD EPYC).", "r²SCAN single point with band energies (15 atoms, 24 k-points, bands at 113 k-points): 16 s on 16 vCPUs (AMD EPYC).", "r²SCAN single point with band energies (15 atoms, 24 k-points, bands at 7 k-points): 12 s on 4 vCPUs (AMD EPYC).", "r²SCAN+SOC single point with band energies, 7 runs (15 atoms, 24 k-points): from 16 s (bands at 7 k-points) to 71 s (bands at 92 k-points) on 16 vCPUs (AMD EPYC), summing to 4.7 min.", "Gaussian-process model of a hybrid's correction to the bands, 3 runs: 2 s each on 4 vCPUs, summing to 6 s.", "HSE06+SOC single point with band energies, 3 runs (15 atoms, 12 k-points, light settings): from 44 s to 78 s (both of those: bands at 9 k-points) on 32 vCPUs (AMD EPYC), summing to 3.0 min.", "r²SCAN+SOC single point with band energies, 14 runs (15 atoms, 24 k-points): from 61 s to 2.8 min (both of those: bands at 93 k-points) on 16 vCPUs (Intel Xeon), summing to 22 min.", "BoltzTraP2, band interpolation and Boltzmann transport, 3 runs (15 atoms, 14 bands): from 27 s (783 irreducible k-points) to 37 s (1,563 irreducible k-points) on 4 vCPUs (AMD EPYC), summing to 93 s.", "BoltzTraP2, band interpolation and search for valleys (15 atoms, 14 bands, 268 irreducible k-points): 5 s on 4 vCPUs (AMD EPYC).", "Together these used 9.0 vCPU-hours."]}}